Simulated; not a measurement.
{"formula": "MoO3", "space_group": "Pnma", "property": "the electronic and static permittivities, Born charges and optical vibrations at Γ", "method": {"name": "the dielectric response, starting from the crystal as relaxed in PBEsol", "program": "our DFT code", "run_in": "PBEsol", "as_run": ["Our DFT code calculated the response to a field and the vibrations at Γ by perturbation theory in PBEsol, for the relaxed crystal."], "by_quantity": ["birefringence: PBEsol, of the electrons alone, at long wavelengths; in size", "refractive index: PBEsol, of the electrons alone, at long wavelengths"], "in_general": "Perturbation theory gives the electronic permittivity and, except in most magnets, the Born charges. Where it can't take the ground state's functional, another stands in. Harmonic vibrations give the ions' part. Against measurements, r²SCAN's electronic permittivity was typically 5% off (HSE06's 2%), at worst 31% high or 66% low, and the top frequency 3%. Across 120 crystals, r²SCAN's static permittivity was typically 4% off below 20, and 21% above. Our DFT code gives the electrons' response and force constants. A repeat uses VASP. Our own scripts take slopes where runs give only forces or Berry phases, impose symmetry and sum rules, find the modes, and apply Gonze and Lee's formulas."}, "notes": ["Our DFT code calculated the response to a field and the vibrations at Γ by perturbation theory in PBEsol, for the relaxed crystal."], "caution": "Some of these results are doubtful; see the notes after them.", "values": {"electronic_permittivity": 5.03, "static_permittivity": 16.4, "refractive_index": 2.243, "birefringence": 0.519, "lowest_optical_vibration_at_Γ_in_cm⁻¹": 14, "highest_vibration_at_Γ_without_the_longitudinal_shift_in_cm⁻¹": 1037, "highest_vibration_at_Γ_with_the_longitudinal_shift_in_cm⁻¹": 1039}, "structure": {"cell": {"a": 15.549, "b": 3.676, "c": 3.868}, "sites": [["Mo", "4c", 0.094, 0.25, 0.068], ["O", "4c", 0.0794, 0.25, 0.5192], ["O", "4c", 0.2011, 0.25, 0.0302], ["O", "4c", 0.4405, 0.25, 0.4979]], "relaxed_in": "PBEsol", "starting_structure": "a measured one from the Crystallography Open Database"}, "notes_on_the_results": {"notes": ["Electronic permittivity ε∞, with the ions held: 3.66 along a, 5.91 along b and 5.53 along c, with a mean of 5.03. Well below the gap and above the vibrations, the mean gives a refractive index of 2.243, and the birefringence is 0.519. Light that passes straight through the layers has indices of 2.351 and 2.432, which differ by 0.081.", "Born charges in e, as means over directions: Mo +6.34 (principal values +3.90, +7.21 and +7.91), O1 −2.38 (principal values −5.35, −1.25 and −0.52), O2 −1.06 (principal values −2.09, −0.58 and −0.52), O3 −2.90 (principal values −6.15, −1.53 and −1.02).", "Static permittivity, with the ions free and the cell held: 5.04 along a, 31.6 along b and 12.6 along c, with a mean of 16.4. For a field straight across the layers it is 5.04. Of the 11.4 that the ions add to the mean, 4.66 comes from the vibration at 250 cm⁻¹ (kinetic energy 70% O and 30% Mo), 2.01 from that at 538 cm⁻¹ (97% O) and 1.89 from that at 174 cm⁻¹ (100% O). The polar vibrations' mean frequency, weighted by what each adds and taken over inverse squares, is 267 cm⁻¹. That leaves out those under 174 cm⁻¹, which together add only 0.02.", "Optical vibrations at Γ, without the longitudinal shift, run from 14 to 1037 cm⁻¹, and number 45. The lowest one's kinetic energy is 67% Mo and 33% O, and the highest one's 85% O and 15% Mo. With the field that a long polar wave brings, the highest frequency in any direction is 1039 cm⁻¹.", "The lowest frequency is too near zero to tell whether the crystal would distort, since for such a vibration a real one under 20 cm⁻¹ can't be told from an imaginary one."], "on_the_method": {"caveats": ["The lowest frequency is too near zero to tell whether the crystal would distort, since for such a vibration a real one under 20 cm⁻¹ can't be told from an imaginary one."]}}, "run_times": {"this_calculation": ["Our DFT code, PBEsol DFPT Γ-point phonons, permittivity and Born charges with their ground state (16 atoms, 64 k-points, 128-point k-mesh for the field's response in a reduced basis): 66 s on 16 vCPUs (AMD EPYC)."]}}